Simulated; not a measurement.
{"formula": "FeNi4Zn", "space_group": "C2/m", "property": "magnetocrystalline anisotropy and orbital moments", "method": {"name": "r²SCAN with spin–orbit coupling, in the projected form, by second variation, summed by tetrahedra", "program": "dft", "known_error": "On 20 ferromagnetic metals in our tests, given their measured structures and orders, it had the measured easy direction for 16 and the anisotropy constant within a factor of two for 10, but another order can reverse its sign. r²SCAN has no unique form for spins that can tilt. On 60 random magnets with small cells, in the DFT code but with smearing, older PAW data and coarser k-meshes, the spin–orbit part in its multicollinear form, which we trust less, differed from the projected form's by a median of 21%, and had the other sign for 6. In the projected form, second variation came within 10% of self-consistent runs for 56 of the 58 of those that had both."}, "notes": ["These values belong to the calculated collinear order, which may well not be the real one, and another order would have others.", "The anisotropy field is 2K/M, the magnetic hardness is √(K/μ₀M²), and the bound on the energy product is for a coercivity as large as that field.", "The anisotropy is for 0 K, and includes the dipolar energy. We haven't tested the orbital moments against measurements.", "An element's sites are numbered as they come in the structure.", "The remaining notes are on the crystal's structure and ground state.", "r²SCAN puts the magnetic metals Cr, Fe and Co too low in energy beside many of their compounds, so one that has been made can seem unstable, most of all where that element is among its competing phases.", "r²SCAN can give a metal moments that are too large, or that the real one lacks, and can choose the wrong order."], "caution": "The crystal's structure or ground state is in some doubt; see the notes after the results.", "values": {"anisotropy_constant_MJ_per_m3": 0.26, "anisotropy_energy_meV_per_magnetic_atom": 0.022, "easy_axis": "[1 0 0.53]", "hard_axis": "[−0.02 0 1]", "direction_is_clear_of_the_k_point_error": true, "anisotropy_field_T": 0.76, "magnetic_hardness_parameter": 0.66, "bound_on_the_energy_product_kJ_per_m3": 152, "spin_magnetisation_T": 0.87, "orbital_moments_μB": {"spins along [1 0 0.53]": {"Fe": 0.057, "Ni1": 0.047, "Ni2": 0.041}, "spins along b": {"Fe": 0.046, "Ni1": 0.039, "Ni2": 0.035}}}, "structure": {"cell": {"a": 8.357, "b": 2.536, "c": 6.903, "beta": 114.43}, "sites": [["Fe", "2a", 0, 0, 0], ["Ni", "4i", 0.3327, 0, 0.1618], ["Ni", "4i", 0.3324, 0, 0.6698], ["Zn", "2c", 0, 0, 0.5]], "relaxed_in": "r²SCAN", "starting_structure": "a calculated one from the Alexandria database"}, "ground_state": {"method": "r²SCAN", "program": "dft", "energy_above_hull_meV_per_atom": 96, "magnetic_order": "ferromagnetic", "kind_of_order_is_decided_in_this_method": false}, "notes_on_the_results": {"notes": ["Spin–orbit coupling is added to the collinear state by second variation. In r²SCAN the spin moments within atomic spheres are Fe 3.06, Ni1 0.61, Ni2 0.53 μB. The magnetic atoms are taken to be those of Fe, Ni1 and Ni2.", "The easiest direction is [1 0 0.53]. Spins along b cost 0.0220 meV per magnetic atom more, and along [−0.02 0 1], the hardest, 0.0890. The barrier between the first two is K = 0.265 MJ/m³, to within about 0.038 from the k-points and how they are summed.", "In meV per magnetic atom, the energy along b less that along [1 0 0.53] is made of +0.0383 from spin–orbit coupling in second variation with smearing, −0.0056 from removing the smearing and −0.0107 from the dipolar fields between the atoms (without a sample's shape). Half the change in each element's spin–orbit energy is Fe +0.0085, Ni +0.0307, Zn −0.0010. That splits what two elements cause together equally between them, and would add up to the first part if second order were exact.", "Orbital moments are means over a site's atoms, projected on orthogonalised (Löwdin) atomic orbitals, in second variation, and positive where parallel to the atom's spin.", "The dipolar part is summed over the spin density of the run without spin–orbit coupling. It leaves out each atom's field on itself, taking an atom to be all the points that lie nearest to it. With touching spheres as the atoms, it would be −0.0105 meV per magnetic atom, in place of −0.0107.", "In its projected form, r²SCAN sees the spin density only along the direction that is being tested, so a tilt of the spins away from that direction has no exchange field.", "The finest k-mesh has 4,800 points. The directions' energies are summed on it by tetrahedra, which have no smearing but converge more slowly with the k-mesh. The density, the spin and orbital moments and the elements' shares have a Gaussian smearing of 0.1 eV. The PAW data and the cutoff, of 561 eV, are the defaults of the DFT code.", "The remaining notes are on the crystal's structure and ground state.", "The magnetic order is undecided, since the lowest states are too close to rank with confidence."]}, "run_times": {"this_property": ["r²SCAN single point (6 atoms, 600 k-points, spin-polarised): 30 s on 4 vCPUs (Intel Xeon).", "NumPy and SciPy, dipolar sum over the spin density: 3 s on 4 vCPUs (Intel Xeon).", "r²SCAN single point with force-theorem magnetic anisotropy, continued from the converged state (6 atoms, 600 k-points, 4,800-point k-mesh for the non-self-consistent bands, spin-polarised): 5.3 min on 4 vCPUs (Intel Xeon).", "Together these used 23 vCPU-minutes."]}}